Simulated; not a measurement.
{"formula": "CeMn2I8", "space_group": "C2/m", "property": "band gap", "method": {"name": "HSE06, without phonons or spin–orbit coupling, but for the values that name the coupling", "program": "dft", "known_error": "We have no test on such magnets, and in our tests on 44 magnetic insulators of 3d metals HSE06 missed the measured gap by 0.7 eV on average."}, "notes": ["Whether the gap is direct is judged in the zone of the magnetic cell, which is twice as large as the crystal's primitive cell and folds its bands.", "That is with the moments along c, and is only an estimate, since a magnet's band edges may be other states in the two methods.", "The remaining notes are on the crystal's structure and ground state.", "r²SCAN leaves the 4f electron of trivalent Ce at the Fermi level, which can make an insulator a metal. A partly filled 4f shell has several states in r²SCAN, and a calculation can end in one that is up to 0.1 eV per atom above the lowest.", "r²SCAN+U+rVV10 can choose the wrong magnetic order, or give one to a crystal that really has none."], "caution": "The crystal's structure or ground state is in some doubt; see the notes after the results.", "structure": {"cell": {"a": 11.775, "b": 11.582, "c": 8.075, "beta": 115.25}, "sites": [["Ce", "2a", 0, 0, 0], ["Mn", "4i", 0.3402, 0, 0.3728], ["I", "4i", 0.1313, 0, 0.7623], ["I", "4i", 0.474, 0, 0.7418], ["I", "8j", 0.1861, 0.1859, 0.2376]], "relaxed_in": "r²SCAN+U+rVV10 (U = 1.7 eV on Mn)", "starting_structure": "a calculated one from the Alexandria database"}, "values": {"band_gap_eV": 1.6, "gap_type": "indirect, but nearly direct", "least_direct_gap_eV": 1.62, "band_gap_with_spin_orbit_eV": 1.46, "sizes_of_the_largest_moments_within_atomic_spheres_μB": {"Mn": 4.5, "Ce": 0.1}}, "ground_state": {"method": "r²SCAN+U+rVV10", "program": "dft", "energy_above_hull_meV_per_atom": 106, "band_gap_eV": 0.74, "band_gap_with_spin_orbit_eV": 0.6, "magnetic_order": "antiferromagnetic"}, "notes_on_the_results": {"notes": ["The gap with spin–orbit coupling is HSE06's, less the 0.14 eV that the coupling takes from the gap in r²SCAN+U+rVV10 on this structure.", "The remaining notes are on the crystal's structure and ground state.", "The ground state's band edges weren't searched for again with spin–orbit coupling, so its gap with that may be too wide.", "Its Ce comes out tetravalent, with no moment, which is doubtful in a compound without N, O, F or Cl: in our tests Ce was trivalent in all 30 such compounds that had a gap and a measured structure, though most of their formulas ask for that. So the real crystal, if it exists, may have moments on Ce, and then a narrower gap or none, whatever the method's usual error."]}, "run_times": {"this_property": ["HSE06 single point with band energies (22 atoms, 9 k-points, bands at 6 k-points, spin-polarised): 20 min on 32 vCPUs (Intel Xeon)."]}}